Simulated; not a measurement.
{"property": "XPS core-level shifts at a defect", "host": "germanium", "formula": "Ge", "space_group": "Fd-3m", "defect": "N on a site of Ge next to P on a site of Ge", "symbol": "N_Ge–P_Ge(0)", "charge": 0, "series": ["Core-level shifts of P in germanium", "Core-level shifts of N in germanium", "Core-level shifts of the host's atoms around a guest on a site of Ge next to P on a site of Ge in germanium"], "method": "Every value is calculated by DFT, and not measured, in the plane-wave PAW program VASP 6.6.1. The cell has 216 sites, on the measured lattice (at 298 K, doi:10.1107/S0021889875010965), with one mean-value k-point, a cutoff of 410 eV, a finer grid for the density than usual and the PAW files Ge_GW, N and P_GW. The Ge that gets a hole has Ge_d_GW instead, whose d shell is in the valence, both with the hole and without, but not in the relaxation or the table of atoms. The start is the lowest state of this charge in an earlier search of many sites, shapes and spins, in r²SCAN and HSE06. Its relaxation is in the meta-GGA r²SCAN, as a closed shell. That state's bonds, charges and core levels are used to choose at most three atoms, within 5.5 Å of the defect. On that structure, r²SCAN, the screened hybrid HSE06 and the GGA PBEsol give each one's binding energy as the difference of two total energies (ΔSCF), without and with a whole core hole. Its electron leaves the cell, the valence electrons relax, and the atoms and the other core electrons are held. The hole has no spin, and there is no spin–orbit coupling. Such an energy holds a constant of the PAW file, so only its shift is given, from a reference in the same supercell. Our own code aligns each cell with the perfect one by its far atoms' core levels, and takes out the potential of a charged defect's images, as Kumagai and Oba's point charges (Phys. Rev. B 89, 195205) in the crystal's calculated static permittivity. Bader charges are from critic2, with the smooth valence density summed in the whole density's basins, so they can differ from all-electron ones. The warm-ups start from neutral atoms' density, which in a charged cell draws a harmless warning from VASP's mixer (BRMIX).", "definitions": "A positive shift is to a higher binding energy. It's that between two peaks of one sample, with one Fermi level, in the limit of few defects. A defect that moves the Fermi level also moves all the peaks together, which isn't counted. A charged defect's own potential is counted, with no screening by free carriers or by a nearby defect of the other sign. The initial-state part is from the Kohn–Sham core level in the ground state, and the screening part is the rest, which is negative where the electrons screen the hole better than at the reference. The final state is the one that an SCF with a closed shell reached, and there are no satellites, widths or intensities. Few atoms lie beside a dilute defect, so a shift doesn't show that its peak could be seen. A small v is a vacancy.", "lab_check": "This method missed its lab check, whose mark was a mean miss of 25%. On 36 shifts of a host's atom with one or two known bonds changed, r²SCAN's mean miss was 0.63 eV, or 56% of the measured shifts' mean size (59% in HSE06 and 52% in PBEsol). Of the 34 that were measured at 0.3 eV or more, it gave 33 the right sign and 1 almost no shift, but it gave the smaller shift of Si–H in silicon the wrong sign. All are lines of O, C, Si, Ge or As, so no metal's line was checked, and none was measured at a lone defect in a bulk crystal. They are of the same bond at a surface, at an interface or in a film, where its strain, screening and charge differ. Our shift was too large in 13 of the 14 where our defect was charged (mostly O–H), and too small in 15 of the 22 where it was neutral. On 6 shifts between two forms of a guest, mostly in heavily doped or implanted samples, r²SCAN's mean miss was 2.55 eV (89%), with every sign right. Most of that miss is from two shifts in SiO₂ between forms of opposite charge, which it made about 2.5 times too large.", "known_error": "In our tests in r²SCAN, a cell about twice as large moved 35 shifts at 16 charged defects by a mean 0.02 eV (1.5% of their mean size) and at most 0.08, and 12 shifts at 6 neutral ones by a mean 0.04 eV (6%) and at most 0.15, at a deep defect in silicon. A cutoff of 600 eV with harder PAW files for the light elements moved 20 shifts by a mean 0.01 eV (0.7%). Like atoms' core levels in the perfect cells differ by up to 0.04 eV, and mostly by under 0.01, so a shift of under 0.1 eV means little. Searching 61 defects again, with three times the random moves, found a lower state at 7 of their 183 stable charges (4%).", "notes": ["With one k-point, atoms that should be alike beside a deep defect in silicon can differ in their places and shifts, and the most shifted of them is the one given. This host's narrow gap probably gives it the same error.", "In our tests on a few gas molecules, the frozen core of this PAW file for P made P 2p shifts about 8% larger than all-electron ΔSCF's in PySCF."], "lines": [{"line": "P 2p", "atom": "P1", "which": "the defect's own P", "neighbours_in_r²SCAN": "3 Ge at 2.36 Å", "Bader_charge_in_r²SCAN_e": -0.54, "against": "the line of P_Ge(+1) in the same crystal", "note": "With the hole in the reference the lowest empty level lies only 0.19 eV in PBEsol above the highest filled one, at this k-point. So some charge may have fallen towards that hole, or another final state may lie close by, and this shift is less sure.", "shift_eV": {"r²SCAN": -1.22, "HSE06": -1.25, "PBEsol": -1.1}, "agreement_between_methods": "The three methods agree on the sign. They span 0.15 eV, or 13% of their mean size.", "parts_in_r²SCAN_eV": {"initial_state": -1.35, "screening": 0.13}, "alignment_and_images_included_in_r²SCAN_eV": -0.18, "reference_sites_in_r²SCAN": [{"neighbours": "4 Ge at 2.42 Å", "Bader_charge_e": -0.59}]}, {"line": "N 1s", "atom": "N2", "which": "the defect's own N", "neighbours_in_r²SCAN": "3 Ge at 1.94 Å", "Bader_charge_in_r²SCAN_e": -1.38, "against": "the line of N_Ge(-1) in the same crystal", "note": "With the hole the far atoms feel only part of the charge that they do of a hole in the perfect crystal (73% in PBEsol). So some charge may have fallen towards that hole, or another final state may lie close by, and this shift is less sure.", "shift_eV": {"r²SCAN": 0.31, "HSE06": 0.31, "PBEsol": 0.27}, "agreement_between_methods": "The three methods agree on the sign. They span 0.04 eV, or 13% of their mean size.", "parts_in_r²SCAN_eV": {"initial_state": 0.22, "screening": 0.09}, "alignment_and_images_included_in_r²SCAN_eV": 0.14, "reference_sites_in_r²SCAN": [{"neighbours": "3 Ge at 1.94 to 1.95 Å", "Bader_charge_e": -1.38}]}, {"line": "Ge 2p", "atom": "Ge4", "which": "the Ge whose bonds the defect changes most, or one of several such, which is on or near a site of its own, 1.9 Å from the nearest part of the defect", "neighbours_in_r²SCAN": "1 N at 1.94 Å and 3 Ge at 2.45 to 2.53 Å", "Bader_charge_in_r²SCAN_e": 0.52, "against": "the line of Ge in the perfect crystal", "shift_eV": {"r²SCAN": 0.44, "HSE06": 0.47, "PBEsol": 0.38}, "agreement_between_methods": "The three methods agree on the sign. They span 0.09 eV, or 21% of their mean size.", "parts_in_r²SCAN_eV": {"initial_state": 0.3, "screening": 0.14}, "alignment_and_images_included_in_r²SCAN_eV": -0.03, "reference_sites_in_r²SCAN": [{"neighbours": "4 Ge at 2.45 Å", "Bader_charge_e": 0.0}]}], "structure_in_r²SCAN": {"shape": "One P lies on a 4-fold site of Ge, with 3 Ge at 2.36 Å. One N lies 0.74 Å from a 4-fold site of Ge, with 3 Ge at 1.94 Å. Those two atoms are 3.21 Å apart.", "largest_force_eV_per_Å": 0.03, "triplet_above_the_closed_shell_at_this_structure_and_k_point_eV": 0.65, "references": {"N_Ge(-1)": "One N lies 0.86 Å from a 4-fold site of Ge, with 3 Ge at 1.94 to 1.95 Å.", "P_Ge(+1)": "One P lies on a 4-fold site of Ge, with 4 Ge at 2.42 Å."}, "primitive_cell_Å": ["0.0000 2.8289 -2.8289", "-2.8285 -2.8288 0.0000", "0.0000 2.8289 2.8289"], "supercell_matrix": [[3, 6, 3], [3, 0, 3], [3, 0, -3]], "nearest_image_Å": 17}, "run_times": ["r²SCAN relaxation in VASP, with core levels and a triplet's single point, 3 runs (216 atoms): 1,242 to 2,401 s each on 16 vCPUs (AMD EPYC).", "r²SCAN relaxation of the perfect cell in VASP, with core levels (216 atoms): 403 s on 16 vCPUs (AMD EPYC).", "r²SCAN single point in VASP, and its Bader charges in critic2, 4 runs (216 atoms): 897 to 1,223 s each on 16 vCPUs (AMD EPYC, Intel Xeon).", "r²SCAN single points without a core hole and with each, in VASP, from a semilocal warm-up, 5 runs (216 atoms): 1,072 to 1,481 s each on 16 vCPUs (AMD EPYC).", "HSE06 single point without a core hole, in VASP, from a semilocal warm-up, 6 runs (216 atoms): 1,335 to 2,746 s each on 16 vCPUs (AMD EPYC, Intel Xeon).", "HSE06 single point with a core hole, in VASP, from a semilocal warm-up, 6 runs (216 atoms): 1,588 to 3,166 s each on 16 vCPUs (AMD EPYC).", "PBEsol single points without a core hole and with each, in VASP, from a semilocal warm-up, 5 runs (216 atoms): 379 to 907 s each on 16 vCPUs (AMD EPYC).", "PBEsol single point without a core hole, in VASP, from a semilocal warm-up (216 atoms): 180 s on 16 vCPUs (AMD EPYC)."]}